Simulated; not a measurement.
{"material": "amorphous La₀.₇Nb₀.₃O₁.₈ on monolayer MoS₂", "family": "amorphous insulators on monolayer channels", "design": {"channel": "MoS2", "host": "La", "guest": "Nb", "share": 0.3, "nitrogen": 0}, "what": "one cell of amorphous La₀.₇Nb₀.₃O₁.₈", "formula": "La24Nb10O61", "method": "Quenched from the melt with the learned potential PET-MAD, which also gave the vibrations, and relaxed with its cell in r²SCAN (our DFT code). The gap with vibrations is from one snapshot, so its difference from the gap at rest is noisy. A gap is at Γ. It passes over one filled level for every 20 anions, and up to as many empty ones that are spread over fewer than ten atoms. The optical permittivity is from r²SCAN in VASP.", "check_against_measurements": {"summary": "This method failed its check, against 20 barriers for holes by photoemission on MoS₂ and WS₂ of one or more layers. A change of insulator was 1.31 eV off (root mean square), where 0.5 was allowed and predicting no change gives 1.28. The values were 1.0 eV off, and the worst, one each of TiO₂ and ZnO, 2.5 eV. Three changes of channel on silica were 0.95 eV off, against 0.57. Six conduction edges by internal photoemission were from 0.4 eV too low to 1.4 eV too high. These figures are from before hydrogen was tethered to the anions in the melt. The channel's gap, which the barrier for electrons subtracts, is unchecked, as are the density, the permittivity and the bonds.", "properties": {}}, "caveats": ["By our own rule, a cell is partly crystallised if its cations' strongest Bragg peak is over half a perfect crystal's. Glassy ones have 0.15 to 0.4 of it, and some lie between.", "The hybrid's gaps of these glasses can miss those of real films by about 2 eV either way. Silica's is 9.9 eV against a measured 8.9 (Afanas'ev and Stesmans, 2000)."], "quench_ps": 14.1, "partly_crystallised": false, "density_g_cm3": 5.436, "optical_permittivity_zz": 4.001, "gap_ev": {"r2scan": 3.926, "hse06": 4.958, "dielectric_dependent_pbe0": 5.728, "dielectric_dependent_pbe0_with_vibrations": 5.586}, "cations": {"La": {"anions_around": 6.708, "median_bond_angstrom": 2.464}, "Nb": {"anions_around": 5.5, "median_bond_angstrom": 1.934}}, "largest_force_left_ev_angstrom": 0.062, "structure_from_learned_potential": {"lattice_angstrom": [[11.683, 0.0, 0.0], [0.0, 11.683, 0.0], [0.0, 0.0, 11.683]], "sites_fractional": [["O", 0.513, 0.6104, 0.7515], ["La", 0.1129, 0.5526, 0.1276], ["O", 0.2557, 0.5799, 0.2985], ["O", 0.286, 0.2332, 0.2725], ["La", 0.2312, 0.0728, 0.913], ["O", 0.9777, 0.5318, 0.6631], ["O", 0.0354, 0.7339, 0.2204], ["O", 0.5054, 0.7268, 0.535], ["O", 0.2989, 0.4992, 0.0611], ["O", 0.3184, 0.8846, 0.2819], ["O", 0.3189, 0.2405, 0.0356], ["O", 0.9852, 0.0721, 0.925], ["O", 0.9586, 0.7998, 0.4634], ["La", 0.4557, 0.1515, 0.1691], ["La", 0.8941, 0.6652, 0.8535], ["La", 0.8452, 0.7313, 0.2803], ["O", 0.8988, 0.8322, 0.9589], ["Nb", 0.7165, 0.0023, 0.262], ["O", 0.01, 0.3418, 0.5116], ["O", 0.2769, 0.684, 0.6883], ["La", 0.628, 0.1393, 0.7172], ["La", 0.1167, 0.2234, 0.1555], ["La", 0.6227, 0.7737, 0.7018], ["O", 0.8101, 0.4788, 0.8196], ["O", 0.6555, 0.3317, 0.7224], ["O", 0.7219, 0.3934, 0.0274], ["O", 0.0603, 0.4016, 0.2575], ["O", 0.3932, 0.4393, 0.8625], ["O", 0.2504, 0.2289, 0.503], ["O", 0.5474, 0.1099, 0.9558], ["Nb", 0.1447, 0.5869, 0.6894], ["La", 0.4221, 0.5602, 0.5912], ["O", 0.877, 0.2648, 0.1405], ["La", 0.8247, 0.9662, 0.5327], ["O", 0.9303, 0.9593, 0.7052], ["O", 0.7864, 0.1325, 0.8442], ["La", 0.165, 0.7536, 0.3745], ["Nb", 0.6135, 0.7179, 0.041], ["O", 0.3891, 0.9801, 0.062], ["O", 0.5551, 0.9796, 0.2583], ["O", 0.4804, 0.7285, 0.1911], ["O", 0.518, 0.5805, 0.0236], ["Nb", 0.7113, 0.3032, 0.1594], ["Nb", 0.504, 0.9615, 0.924], ["O", 0.4386, 0.1108, 0.3984], ["O", 0.2393, 0.2628, 0.8276], ["Nb", 0.2758, 0.3646, 0.9468], ["La", 0.3496, 0.6396, 0.8975], ["Nb", 0.4048, 0.2518, 0.4683], ["O", 0.8547, 0.5877, 0.4417], ["O", 0.54, 0.3321, 0.1695], ["Nb", 0.9365, 0.1074, 0.7738], ["O", 0.118, 0.3683, 0.0086], ["La", 0.1418, 0.8949, 0.6892], ["La", 0.9136, 0.3713, 0.958], ["O", 0.7121, 0.6667, 0.1516], ["La", 0.6111, 0.4623, 0.868], ["O", 0.169, 0.8888, 0.8868], ["La", 0.8342, 0.3751, 0.6494], ["La", 0.7851, 0.9901, 0.9816], ["O", 0.2496, 0.7483, 0.0846], ["O", 0.4748, 0.2413, 0.6041], ["La", 0.1376, 0.2829, 0.6632], ["O", 0.7176, 0.8714, 0.3709], ["La", 0.5079, 0.8973, 0.4329], ["O", 0.6333, 0.9341, 0.827], ["La", 0.0622, 0.8749, 0.0557], ["La", 0.909, 0.2695, 0.3609], ["La", 0.2174, 0.061, 0.371], ["O", 0.959, 0.5591, 0.0072], ["O", 0.6813, 0.1359, 0.1565], ["O", 0.1604, 0.0366, 0.1077], ["O", 0.1019, 0.6198, 0.5038], ["La", 0.1769, 0.4303, 0.409], ["O", 0.6305, 0.9555, 0.5846], ["O", 0.8109, 0.7221, 0.6477], ["Nb", 0.9332, 0.6626, 0.5531], ["O", 0.1654, 0.5383, 0.8391], ["O", 0.9644, 0.2787, 0.7701], ["O", 0.8378, 0.933, 0.1812], ["O", 0.0474, 0.1362, 0.3268], ["La", 0.4362, 0.5105, 0.2017], ["O", 0.234, 0.4671, 0.614], ["O", 0.7375, 0.3647, 0.2999], ["O", 0.0453, 0.7256, 0.7026], ["O", 0.8242, 0.1528, 0.6238], ["O", 0.6277, 0.8843, 0.0534], ["O", 0.3939, 0.9852, 0.8123], ["O", 0.2109, 0.9087, 0.4994], ["Nb", 0.3716, 0.8329, 0.1386], ["O", 0.4552, 0.7932, 0.966], ["O", 0.1075, 0.0954, 0.7234], ["O", 0.7784, 0.095, 0.375], ["O", 0.6874, 0.6889, 0.9005], ["O", 0.4124, 0.4092, 0.4221]]}, "structure_after_r2scan": {"lattice_angstrom": [[11.651, 0.437, 0.176], [0.437, 11.391, 0.24], [0.176, 0.24, 12.083]], "sites_fractional": [["O", 0.4944, 0.6371, 0.7774], ["La", 0.1025, 0.5433, 0.1294], ["O", 0.2459, 0.5757, 0.2908], ["O", 0.3017, 0.202, 0.2676], ["La", 0.2119, 0.0705, 0.9041], ["O", 0.0027, 0.5111, 0.6644], ["O", 0.0185, 0.7223, 0.2214], ["O", 0.5249, 0.7176, 0.5457], ["O", 0.2903, 0.502, 0.0508], ["O", 0.3143, 0.8921, 0.2875], ["O", 0.3209, 0.2385, 0.0264], ["O", 0.9626, 0.0691, 0.9086], ["O", 0.9523, 0.7903, 0.4538], ["La", 0.4686, 0.1556, 0.1542], ["La", 0.8931, 0.6701, 0.8522], ["La", 0.8373, 0.7099, 0.2908], ["O", 0.8895, 0.8377, 0.9482], ["Nb", 0.7297, 0.0067, 0.2622], ["O", 0.0101, 0.3318, 0.5094], ["O", 0.2722, 0.6877, 0.6979], ["La", 0.6214, 0.119, 0.7032], ["La", 0.1349, 0.2136, 0.1614], ["La", 0.6224, 0.7695, 0.7053], ["O", 0.8123, 0.4795, 0.8169], ["O", 0.6292, 0.4461, 0.6762], ["O", 0.7309, 0.3965, 0.0234], ["O", 0.0664, 0.3975, 0.2685], ["O", 0.4008, 0.4308, 0.8609], ["O", 0.2606, 0.2361, 0.5121], ["O", 0.5509, 0.1057, 0.965], ["Nb", 0.1595, 0.5784, 0.6922], ["La", 0.4579, 0.5334, 0.6204], ["O", 0.8898, 0.2655, 0.14], ["La", 0.8304, 0.9624, 0.5268], ["O", 0.9332, 0.9585, 0.6917], ["O", 0.7639, 0.138, 0.8286], ["La", 0.156, 0.7582, 0.362], ["Nb", 0.6107, 0.7132, 0.0481], ["O", 0.38, 0.991, 0.0654], ["O", 0.5681, 0.993, 0.2626], ["O", 0.477, 0.7301, 0.1923], ["O", 0.5156, 0.581, 0.0288], ["Nb", 0.7242, 0.3115, 0.1579], ["Nb", 0.4974, 0.9631, 0.9287], ["O", 0.45, 0.093, 0.4417], ["O", 0.2155, 0.2737, 0.8325], ["Nb", 0.2743, 0.3701, 0.939], ["La", 0.3331, 0.6621, 0.9006], ["Nb", 0.4169, 0.2494, 0.48], ["O", 0.8674, 0.5662, 0.4678], ["O", 0.5494, 0.3372, 0.1668], ["Nb", 0.9216, 0.1076, 0.7615], ["O", 0.1156, 0.3648, 0.0208], ["La", 0.1417, 0.8832, 0.6903], ["La", 0.9249, 0.3662, 0.9513], ["O", 0.711, 0.6622, 0.1566], ["La", 0.6122, 0.4782, 0.8748], ["O", 0.1748, 0.8648, 0.8858], ["La", 0.8266, 0.4038, 0.6421], ["La", 0.7675, 0.0037, 0.9802], ["O", 0.2399, 0.7595, 0.1048], ["O", 0.488, 0.2662, 0.6094], ["La", 0.1271, 0.2882, 0.6637], ["O", 0.7263, 0.8685, 0.3742], ["La", 0.5262, 0.8848, 0.4313], ["O", 0.6257, 0.9349, 0.8246], ["La", 0.0437, 0.8696, 0.0515], ["La", 0.9184, 0.2762, 0.3598], ["La", 0.2311, 0.0626, 0.402], ["O", 0.9575, 0.5582, 0.9999], ["O", 0.6986, 0.1387, 0.1503], ["O", 0.1325, 0.0341, 0.0776], ["O", 0.1152, 0.6199, 0.5033], ["La", 0.18, 0.4343, 0.4154], ["O", 0.6363, 0.9519, 0.5868], ["O", 0.8168, 0.7176, 0.6472], ["Nb", 0.9465, 0.6582, 0.557], ["O", 0.1722, 0.5297, 0.8405], ["O", 0.9477, 0.2759, 0.759], ["O", 0.8374, 0.9209, 0.1746], ["O", 0.0626, 0.1293, 0.33], ["La", 0.4267, 0.5111, 0.1975], ["O", 0.2535, 0.4598, 0.6173], ["O", 0.7455, 0.381, 0.2884], ["O", 0.0396, 0.7178, 0.6951], ["O", 0.8064, 0.1533, 0.6184], ["O", 0.6207, 0.8816, 0.0471], ["O", 0.3927, 0.0038, 0.8181], ["O", 0.1909, 0.8935, 0.5004], ["Nb", 0.3607, 0.8421, 0.1439], ["O", 0.4455, 0.8006, 0.9779], ["O", 0.1032, 0.092, 0.721], ["O", 0.7937, 0.0954, 0.3671], ["O", 0.6851, 0.682, 0.9091], ["O", 0.4143, 0.3954, 0.4018]]}, "run_times": ["r²SCAN and HSE06 on the channel in our DFT code, 2 runs (3 to 12 atoms): 8 to 30 s each on 16 vCPUs (AMD EPYC, Intel Xeon).", "melt, quench and vibrations of the glass with PET-MAD, 6 runs (95 atoms): 1,487 to 1,831 s each on 4 vCPUs (AMD EPYC, Intel Xeon).", "r²SCAN relaxation of the glass in our DFT code, 6 runs (95 atoms): 283 to 873 s each on 16 vCPUs (AMD EPYC, Intel Xeon).", "levels of the glass in our DFT code, once with HSE06 and twice with dielectric-dependent PBE0, 6 runs (95 atoms): 254 to 528 s each on 16 vCPUs (AMD EPYC, Intel Xeon).", "melt and quench of the film with PET-MAD, 16 runs (113 atoms): 694 to 1,954 s each on 4 vCPUs (AMD EPYC, Intel Xeon).", "relaxation of the sheet on the film with PET-MAD and D3, 16 runs (149 atoms): 241 to 1,990 s each on 4 vCPUs (AMD EPYC, Intel Xeon).", "r²SCAN+rVV10 relaxation of the stack in our DFT code, 16 runs (149 atoms): 72 to 165 s each on 16 vCPUs (AMD EPYC)."]}